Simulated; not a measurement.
{"formula": "Mg6IrBi2", "space_group": "Immm", "property": "plasma frequency and Fermi velocity", "method": {"name": "r²SCAN+rVV10", "program": "The DFT code and BoltzTraP2 26.3.1", "known_error": "In our tests on 28 metals, its plasma frequencies missed the measured ones by 13% in the median and were mostly too high, most of all in the magnets Fe and FeSn, at 1.7 and 2.6 times the measured."}, "notes": ["BoltzTraP2 interpolated the bands from 408 irreducible k-points. The sums over the Fermi surface are at 300 K, without spin–orbit coupling. The plasma frequency is Drude's, unscreened. All electrons are taken to have one mean free path λ, which isn't calculated. Correlations that make electrons heavier are left out."], "caution": "The crystal's structure or ground state is in some doubt; see the notes after the results.", "structure": {"cell": {"a": 4.599, "b": 6.968, "c": 14.02}, "sites": [["Mg", "4g", 0, 0.2047, 0], ["Mg", "8l", 0, 0.2671, 0.3558], ["Ir", "2b", 0, 0.5, 0.5], ["Bi", "4j", 0.5, 0, 0.3253]], "relaxed_in": "r²SCAN+rVV10", "starting_structure": "a calculated one from the Alexandria database"}, "values": {"plasma_frequency_eV": 3.04, "rms_fermi_velocity_1e5_m_per_s": 5.34, "resistivity_times_mean_free_path_1e-16_ohm_m2": 31.4, "lowest_plasma_frequency_eV": 2.73, "highest_plasma_frequency_eV": 3.27, "resistivity_times_mean_free_path_along_best_axis_1e-16_ohm_m2": 27.9, "resistivity_times_mean_free_path_along_worst_axis_1e-16_ohm_m2": 39.3}, "ground_state": {"method": "r²SCAN+rVV10", "program": "dft", "energy_above_hull_meV_per_atom": 60, "magnetic_order": "none"}, "notes_on_the_results": {"notes": ["The plasma frequency is 3.27 eV along b, 3.10 along a and 2.73 along c, with a root mean square of 3.04. On their own k-mesh, these sums have 0.31 states per eV and atom at the Fermi level.", "The resistivity times λ is 27.9 × 10⁻¹⁶ Ω m² along a, 29.1 along b and 39.3 along c, with a harmonic mean of 31.4.", "The remaining notes are on the crystal's structure and ground state.", "Another structure of this formula, one from Alexandria in space group P-62m, lies 27 meV per atom below the crystal."]}, "run_times": {"this_property": ["r²SCAN+rVV10 single point with band energies, 5 runs (9 atoms, 192 k-points): from 11 s (bands at 65 k-points) to 38 s (bands at 320 k-points) on 16 vCPUs (Intel Xeon), summing to 1.8 min.", "BoltzTraP2, band interpolation and Boltzmann transport, 3 runs (9 atoms, 3 bands): from 5 s (65 irreducible k-points) to 9 s (408 irreducible k-points) on 4 vCPUs (AMD EPYC), summing to 21 s.", "Together these used 31 vCPU-minutes."]}}